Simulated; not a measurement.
{"formula": "Ti4Ta2Ge3C3", "space_group": "C2/c", "property": "Bader charges", "method": {"name": "r²SCAN, with Bader's analysis of the density", "program": "our DFT code", "known_error": "In our tests on over 100 crystals, our DFT code's and VASP's mean charges of an element differed by 0.01 e in the median, and by about 0.3 e at most, in perchlorates, where our DFT code's match a calculation with all the electrons."}, "notes": ["A Bader charge is not an oxidation state: in a salt it's usually smaller, and in an alloy it also counts how the atoms share the space.", "Our own script averages the atoms' charges, and gives any maximum of the density on a bond between two like atoms of a non-metal or metalloid to those atoms.", "Electrons between the atoms, as in an electride, count as an atom's unless the density has a maximum there.", "The values leave out spin–orbit coupling."], "structure": {"cell": {"a": 9.328, "b": 5.385, "c": 13.284, "beta": 103.54}, "sites": [["Ti", "8f", 0.1135, 0.0809, 0.0907], ["Ti", "8f", 0.2186, 0.0847, 0.4093], ["Ta", "8f", 0.0538, 0.4154, 0.9078], ["Ge", "4e", 0, 0.9275, 0.25], ["Ge", "8f", 0.172, 0.4112, 0.2497], ["C", "4c", 0.25, 0.25, 0], ["C", "8f", 0.0837, 0.2489, 0.5]], "relaxed_in": "r²SCAN", "starting_structure": "a calculated one from the Open Quantum Materials Database"}, "values": {"mean_charges_e": {"Ti": 1.52, "Ta": 1.49, "Ge": -1.0, "C": -2.02}, "mean_basin_volumes_Å3": {"Ti": 9.2, "Ta": 13.3, "Ge": 20.5, "C": 12.4}}, "ground_state": {"method": "r²SCAN", "program": "our DFT code", "energy_above_hull_meV_per_atom": 0, "magnetic_order": "none"}, "run_times": {"this_property": ["Our DFT code, r²SCAN single point with Bader charges (24 atoms, 300 k-points): 35 s on 16 vCPUs (AMD EPYC)."]}}